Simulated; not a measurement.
{"fragment": "CH3CHNCH3", "formula": "C3H7N", "face": "NiSi(010)", "about": "Part of a network of reactions for the thermal atomic layer deposition of NiSi on itself. The slab was cut from the crystal at rev-vdW-DF2's lattice (a = 5.156, b = 3.364, c = 5.600 Å), and is 6.7 Å thick, with its lowest 40% of atoms held and Ni and Si outermost. In rev-vdW-DF2 its surface energy is 16% above that of the lowest face that was tried, (111), at chemical potentials midway between those of the film's equilibria with its two neighbouring solids. In rev-vdW-DF2's tests of this slab with Cl, CO and an adatom, a finer k-mesh than the energies' moved an energy of adsorption by up to 0.01 eV (0.9%), a wider cell (where the site was the same) by 0.05 eV (3.9%), and more held layers by 0.03 eV (2.3%), where the percentages are of those energies' mean size. Large adsorbates in the wide cell also shift the top atoms sideways, by up to 0.5 Å, which those tests don't cover. ", "method": "Plane-wave PAW DFT. rev-vdW-DF2 made the structures and vibrations, from starts that learned potentials proposed, and r²SCAN+rVV10, optB88-vdW and RPBE are single points on those structures. optB88-vdW is close kin to rev-vdW-DF2, so their agreement shows little, and RPBE has no dispersion, so it binds large fragments too weakly. A star marks what is adsorbed. Each fragment is alone in its cell on a clean face, where a film that grows is crowded and rough. Energies are electronic, with no zero-point energy unless they say so. The slab is Ni40Si40, with its lowest 32 atoms held, in a cell of 1.16 nm² by 22.5 Å, with a dipole correction. Its k-mesh is 2×2 shifted for structures and 3×3 shifted for energies, which are extrapolated from a Gaussian smearing of 0.2 eV. Each energy had a search for lower electronic states. rev-vdW-DF2's also tested for a magnet, and the other methods have spin only where it found one. Free molecules and solids were relaxed in rev-vdW-DF2 too, in cells and meshes of their own, and each method has one cutoff for them and the slab. Atoms count as bonded within 1.22 times the sum of their covalent radii plus 0.1 Å, and hollows of different stacking aren't told apart. Wavenumbers are with the slab held still, so by the reduced mass the stretch of a bond to one of its atoms is too low, by up to about half where that atom is much the lighter.", "search": "The learned potential PET-MAD relaxed 112 starts, which were made by docking it at random sites. It then tried 64 changes to the lowest. Another learned potential relaxed 144 more starts. DFT relaxed 5 of the proposed structures.", "known_errors": ["Against 9 binding energies of H, O and small molecules on Ru, Rh and Ir, derived from measurements, the mean absolute error was 0.33 eV (29% of the mean size) in rev-vdW-DF2, 0.49 (43%) in r²SCAN+rVV10, 0.33 (29%) in optB88-vdW and 0.29 (25%) in RPBE. In rev-vdW-DF2, all of them were too strong. RPBE's error is mostly that of NH₃ and two alkanes, which it binds too weakly or not at all. In rev-vdW-DF2, 7 differences between them of over 0.2 eV (0.61 on average) were 25% off, and 100% had the right sign. So rev-vdW-DF2 missed our pass mark (0.2 eV and 25%, with differences under 50% off and 85% right in sign). Trends between faces are barely tested. No measured case had a halogen, a precursor or a large ligand, or was on Mo or a compound.", "A random 75 early fragments were searched again, about three times as hard and from another seed. In rev-vdW-DF2 that found a state over 0.1 eV lower (3% of a mean formation energy) in 6 of them, by at most 0.8 eV. The larger ones among them had had about 50 to 65 starts on PET-MAD, where later ones have 112."], "first_starts_that_became_something_else_on_PET-MAD": {"CH3CNCH3* + H*": 3}, "adsorption_energy_eV": {"reaction": "CH3CHNCH3(g) → CH3CHNCH3*", "rev-vdW-DF2": -2.23, "r²SCAN+rVV10": -2.61, "optB88-vdW": -2.23, "RPBE": -1.06, "range": "1.55 eV, 76% of their mean size (0.38 eV without RPBE)", "signs": "agree"}, "formation_energy_eV": {"reaction": "3 CH4(g) + NH3(g) → CH3CHNCH3* + 4 H2(g)", "rev-vdW-DF2": 1.23, "r²SCAN+rVV10": 1.3, "optB88-vdW": 1.18, "RPBE": 2.74, "range": "1.56 eV, 97% of their mean size (0.12 eV without RPBE)", "signs": "agree"}, "desorption": {"about": "Whole, by detailed balance with an ideal gas, assuming that every collision sticks with no barrier, on 15 sites a nm². It may react sooner. The adsorbate's atoms vibrate harmonically on a rigid slab, with imaginary modes and those under 50 cm⁻¹ raised to that, which understates the entropy of what is loosely bound.", "°C": [200, 300, 400], "rev-vdW-DF2_zero_point_change_on_adsorbing_eV": 0.07, "free_energy_of_adsorption_at_10_Pa_eV": {"rev-vdW-DF2": [-0.78, -0.49, -0.2], "r²SCAN+rVV10": [-1.16, -0.87, -0.58], "optB88-vdW": [-0.78, -0.49, -0.21], "RPBE": [0.38, 0.67, 0.96]}, "log10_rate_constant_per_s": {"rev-vdW-DF2": [-4.3, -0.3, 2.4], "r²SCAN+rVV10": [-8.3, -3.7, -0.4], "optB88-vdW": [-4.3, -0.4, 2.4], "RPBE": [8.1, 9.9, 11.1], "range": [16.4, 13.6, 11.5], "range_without_RPBE": [4.0, 3.4, 2.8]}}, "in_rev-vdW-DF2": {"bonded": "C to 1 Si; N to 1 Ni and 1 Si", "bonds_to_the_slab_Å": {"C5–Si(s)": [1.95], "N7–Si(s)": [1.8], "N7–Ni(s)": [2.21]}, "own_bonds_Å": {"C1–C5": 1.53, "C5–N7": 1.48, "N7–C8": 1.48}, "bader_charge_e": -1.24, "bader_charges_e": {"C1": 0.01, "C5": -0.29, "N7": -1.33, "C8": 0.31}, "work_function_eV": {"clean": 5.01, "with_it": 4.38}, "d_band_centre_of_the_bonded_atoms_when_clean_eV": -1.77, "largest_move_of_a_slab_atom_Å": 0.14, "wavenumbers_cm-1": "84 100 174 221 222 248 319 333 405 496 610 847 931 988 1030 1080 1096 1123 1194 1280 1351 1388 1419 1421 1437 1451 2865 2916 2919 2981 2987 2998 2999", "poses_and_their_eV_above_it_on_the_structures_mesh": [["C to 1 Si; N to 1 Ni and 1 Si", 0.0], ["C to 1 Si; N to 1 Ni and 1 Si", 0.02], ["C to 1 Si; N to 1 Si", 0.21]], "structure_Å": "C1 0.00 0.00 2.67; H2 0.42 -0.14 3.68; H3 -0.85 0.69 2.76; H4 -0.40 -0.97 2.32; C5 1.03 0.56 1.69; H6 1.47 1.49 2.11; N7 2.17 -0.37 1.44; C8 2.84 -0.83 2.67; H9 3.17 0.04 3.26; H10 2.17 -1.45 3.30; H11 3.71 -1.44 2.40; Si(s) 0.16 1.12 0.04; Si(s) 2.24 -1.38 -0.04; Ni(s) 3.69 0.34 0.01"}, "run_times": ["a search for a fragment's poses with the learned potential PET-MAD (91 atoms): 627 s on 16 vCPUs (AMD EPYC).", "relaxations with a learned potential, and not DFT (91 atoms): 30 s on one shared H100.", "rev-vdW-DF2 relaxation of a slab, 6 runs (80 to 91 atoms): 40 to 284 s each on 16 vCPUs (AMD EPYC, Intel Xeon).", "rev-vdW-DF2 single point on a slab, with a search for lower electronic states, 3 runs (80 to 91 atoms): 25 to 675 s each on 16 vCPUs (AMD EPYC, Intel Xeon).", "r²SCAN+rVV10 single point on a slab, with a search for lower electronic states, 2 runs (80 to 91 atoms): 243 to 477 s each on 16 vCPUs (Intel Xeon).", "optB88-vdW single point on a slab, with a search for lower electronic states, 2 runs (80 to 91 atoms): 48 to 64 s each on 16 vCPUs (AMD EPYC, Intel Xeon).", "RPBE single point on a slab, with a search for lower electronic states, 2 runs (80 to 91 atoms): 28 to 46 s each on 16 vCPUs (AMD EPYC).", "rev-vdW-DF2 force constants of an adsorbate by finite differences in the DFT code, 2 runs (91 atoms): 434 to 729 s each on 16 vCPUs (AMD EPYC)."]}